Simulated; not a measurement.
{"formula": "TiRhPtSn", "space_group": "I-4m2", "property": "Mössbauer parameters", "of": {"nucleus": "119Sn"}, "method": {"name": "r²SCAN", "program": "dft", "known_error": "In our tests its isomer shifts missed 27 measured ones by 0.12 mm/s on average, and its splittings were typically a quarter off, and too large for tin(II)."}, "notes": ["The parameters are for atoms at rest. Velocities are for the γ ray of 23.87 keV. The splitting has the sign of eQVzz, for the excited level's tabulated quadrupole moment Q of −132 mb (Stone, IAEA, INDC(NDS)-0833, 2021).", "The hyperfine field rests on the calculated magnetic order, leaves out its orbital and dipolar parts, and isn't given as a value. At Sb in Pd₂MnSb it was 15% too large (Phys. Rev. C 13, OSTI 7362589).", "The isomer shift is against CaSnO₃ or SnO₂, from the density at the nucleus by a straight line that is fitted to the measured shifts of 27 sites. How well it ranks similar crystals hasn't been tested.", "Spin–orbit coupling is left out, which can move the gradients at and beside Pt and Sn. In our tests it moved some heavy elements' by next to nothing, and Bi's in Bi₂Se₃ by over half.", "The gradients are those of the magnetic state, whose order, uneven filling of the orbitals or slight distortion can give a site a gradient or an asymmetry that the structure's symmetry forbids."], "caution": "The crystal's structure or ground state is in some doubt; see the notes after the results.", "values": {"sites": {"Sn": {"isomer_shift_mm_per_s": 1.28, "quadrupole_splitting_mm_per_s": -0.67, "Vzz_1e21_V_per_m2": 8.06, "asymmetry": 0, "Vzz_axis": "along c", "contact_hyperfine_field_T": null}}}, "structure": {"cell": {"a": 4.095, "c": 7.644}, "sites": [["Ti", "2a", 0, 0, 0], ["Rh", "2c", 0, 0.5, 0.25], ["Pt", "2d", 0, 0.5, 0.75], ["Sn", "2b", 0, 0, 0.5]], "relaxed_in": "r²SCAN", "starting_structure": "a calculated one from the Alexandria database"}, "ground_state": {"method": "r²SCAN", "program": "dft", "energy_above_hull_meV_per_atom": 108, "magnetic_order": "ferromagnetic"}, "notes_on_the_results": {"notes": ["At Sn the calculation gives a contact hyperfine field of −0.8 T, counted as positive along the crystal's net spin moment.", "By Löwdin's projections, Sn's valence shell holds 1.33 s and 3.06 p electrons, of which the p orbital along the axis of Vzz holds 0.99 electrons, and the two across it 1.04 each on average. These counts move charge from anions to cations, so they compare only between sites with like neighbours, and to about 0.03 electron. In our tests an imbalance of under 0.2 electron followed the gradient poorly. In a few test crystals an s electron was worth about +3.6 mm/s of shift, and a p electron −0.4.", "The remaining notes are on the crystal's structure and ground state.", "DFT often gives a metal weak moments that the real one lacks, so this one's may not be real."]}, "run_times": {"this_property": ["r²SCAN single point with electric field gradients, 2 runs (4 atoms, spin-polarised): 58 s (6,400 k-points) and 1.8 min (16,000 k-points) on 16 vCPUs (AMD EPYC).", "r²SCAN single point (4 atoms, 3,456 k-points, spin-polarised): 2.0 min on 4 vCPUs (AMD EPYC).", "Together these used 53 vCPU-minutes."]}}